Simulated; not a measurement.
{"formula": "BaZnZr2N4", "space_group": "Cmcm", "property": "orbital make-up of the electronic states", "method": {"name": "r²SCAN, with Löwdin's projections of the states", "program": "our DFT code", "known_error": "In our tests on 61 crystals, our DFT code and VASP agreed within 0.05 eV on a centre and 1 point on a share nine times in ten, but another choice of orbitals often changes a share by 10 to 60% of itself, and typically moves a centre by 0.1 eV, or by 0.3 for an early metal's d and 0.7 for a metal's p."}, "notes": ["Our DFT code projects the states on free atoms' orbitals, made orthogonal by Löwdin's method, and our own script averages over energy, so counts and shares are approximate.", "A shell's centre is the mean energy of the middle 80% of its filled states, over all its element's atoms, and its marks are the means around their 10% and 90% points. Its count includes its share of the bonds, so a formally empty shell has one too.", "What a shell has below the lowest energy that is counted, as in the 2s bands of N, O and F, is left out, so its count can be short.", "In our tests against measurement (in arXiv:1505.05245 and arXiv:2007.11150), r²SCAN put the d states of Zn and Cd 1.6 to 3.2 eV too high.", "Energies are from the valence-band top, and states are counted down to −12 eV, or −17 for Ba 5p and Zn 3d. A shell may have gaps between its marks, so its centre is a mean and needn't be a level. Weight in a distant band can pull a mark far out, and the centre too.", "The shares of the highest filled and the lowest empty state are means over any states that are degenerate with them. Those within 0.3 eV can differ, since a flatter band nearby can outweigh that state.", "The rest of the states lies in shells that aren't named, such as most elements' outer s, or in no orbital, as between the atoms. Most metals' empty p shells aren't projected on, so their neighbours' counts and shares take in part of that weight.", "The empty d shell of Ba is projected on for the shares, and not for the counts.", "The d shell of Ba is wide enough to take in part of the neighbours' states, so its weight in the filled states can be too high.", "These states are calculated without spin–orbit coupling, which would split Ba 5p."], "values": {"filled_shells": {"Ba 5p": {"electrons_per_atom": 5.9, "centre_eV": -11.82, "lower_mark_eV": -13.7, "upper_mark_eV": -10.0}, "Zn 3d": {"electrons_per_atom": 9.9, "centre_eV": -6.46, "lower_mark_eV": -6.8, "upper_mark_eV": -4.6}, "Zr 4d": {"electrons_per_atom": 2.1, "centre_eV": -3.03, "lower_mark_eV": -5.0, "upper_mark_eV": -1.5}, "N 2p": {"electrons_per_atom": 4.4, "centre_eV": -2.4, "lower_mark_eV": -4.8, "upper_mark_eV": -0.7}}, "shares_within_0.3_eV_of_the_valence_band_top_percent": {"N 2p": 81, "Zn 3d": 7, "Ba 5d": 4, "Zr 4d": 3, "the rest": 5}, "shares_within_0.3_eV_of_the_conduction_band_bottom_percent": {"Zr 4d": 57, "Ba 5d": 19, "N 2p": 16, "Zn 3d": 1, "the rest": 6}, "shares_of_the_highest_filled_state_percent": {"N 2p": 83, "Zn 3d": 6, "Ba 5d": 5, "Zr 4d": 1, "the rest": 5}, "shares_of_the_lowest_empty_state_percent": {"Zr 4d": 57, "Ba 5d": 22, "N 2p": 14, "Zn 3d": 1, "the rest": 6}}, "structure": {"cell": {"a": 3.38, "b": 11.412, "c": 11.536}, "sites": [["Ba", "4c", 0, 0.0986, 0.25], ["Zn", "4c", 0, 0.83, 0.25], ["Zr", "8f", 0, 0.3644, 0.0499], ["N", "4a", 0, 0, 0], ["N", "4c", 0, 0.4189, 0.25], ["N", "8f", 0, 0.2556, 0.5994]], "relaxed_in": "r²SCAN", "starting_structure": "a calculated one from the Alexandria database"}, "ground_state": {"method": "r²SCAN", "program": "our DFT code", "energy_above_hull_meV_per_atom": 0, "magnetic_order": "none"}, "notes_on_the_results": {"notes": ["The highest energy at which Ba 5p holds most of the states is −10.97 eV, and the next band begins 4.10 eV above that.", "The remaining notes are on the crystal's structure and ground state.", "At its size, the gap in r²SCAN is typically 20 to 40% too narrow, by our tests, and can be under half the real one."]}, "run_times": {"this_property": ["Our DFT code, r²SCAN single point with density of states, 2 runs (16 atoms, 243 k-points, 1,445-point k-mesh for the density of states): 33 s each on 16 vCPUs (AMD EPYC).", "Of these, the runs added for the analysis of the shells (methods run: r²SCAN) used 8.8 vCPU-minutes.", "Of these, the runs added for the analysis of the band edges (methods run: r²SCAN) used 8.8 vCPU-minutes.", "A calculation may also rest on runs that weren't added for it."]}}